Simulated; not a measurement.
{"formula": "Y2Pd5Ga", "space_group": "I4mm", "property": "orbital make-up of the electronic states", "method": {"name": "r²SCAN, with Löwdin's projections of the states", "program": "our DFT code", "known_error": "In our tests on 61 crystals, our DFT code and VASP agreed within 0.05 eV on a centre and 1 point on a share nine times in ten, but another choice of orbitals often changes a share by 10 to 60% of itself, and typically moves a centre by 0.1 eV, or by 0.3 for an early metal's d and 0.7 for a metal's p."}, "notes": ["Our DFT code projects the states on free atoms' orbitals, made orthogonal by Löwdin's method, and our own script averages over energy, so counts and shares are approximate.", "A shell's centre is the mean energy of the middle 80% of its filled states, over all its element's atoms, and its marks are the means around their 10% and 90% points. Its count includes its share of the bonds, so a formally empty shell has one too.", "Energies are from the Fermi level, and states are counted down to −12 eV, or −17 for Y 4d, Ga 4s and Ga 4p. A shell may have gaps between its marks, so its centre is a mean and needn't be a level. Weight in a distant band can pull a mark far out, and the centre too.", "Densities of states are of both spins, and are converged to about 5%, except beside narrow peaks and in dips. Those at the Fermi level are averaged over about 0.1 eV, so beside a steep edge they take in its tail.", "The rest of the states lies in shells that aren't named, such as most elements' outer s, or in no orbital, as between the atoms. Most metals' empty p shells aren't projected on, so their neighbours' counts and shares take in part of that weight.", "The d shell of Y is wide enough to take in part of the neighbours' states, so its weight in the filled states and at the Fermi level can be too high."], "values": {"filled_shells": {"Y 4d": {"electrons_per_atom": 1.9, "centre_eV": -3.25, "lower_mark_eV": -5.3, "upper_mark_eV": -0.7}, "Pd 4d": {"electrons_per_atom": 9.3, "centre_eV": -3.38, "lower_mark_eV": -4.7, "upper_mark_eV": -1.9}, "Ga 4s": {"electrons_per_atom": 1.2, "centre_eV": -6.69, "lower_mark_eV": -8.1, "upper_mark_eV": -1.0}, "Ga 4p": {"electrons_per_atom": 2.2, "centre_eV": -3.1, "lower_mark_eV": -5.1, "upper_mark_eV": -0.5}}, "states_at_the_fermi_level_per_eV_per_atom": 0.29, "mean_states_per_eV_per_atom_in_ranges_from_the_fermi_level": {"−1.5 to 0 eV": 0.39, "−0.3 to 0 eV": 0.32, "0 to 0.3 eV": 0.37, "0 to 1.5 eV": 0.56}, "shares_at_the_fermi_level_percent": {"Pd 4d": 28, "Y 4d": 23, "Ga 4p": 20, "Ga 4s": 4, "the rest": 24}, "states_at_the_fermi_level_per_eV_per_atom_of_its_element": {"Y 4d": 0.27, "Pd 4d": 0.13, "Ga 4s": 0.088, "Ga 4p": 0.47}}, "structure": {"cell": {"a": 5.869, "c": 8.308}, "sites": [["Y", "4b", 0, 0.5, 0], ["Pd", "2a", 0, 0, 0.0016], ["Pd", "8c", 0.2383, 0.2383, 0.2567], ["Ga", "2a", 0, 0, 0.6024]], "relaxed_in": "r²SCAN", "starting_structure": "a calculated one from the Alexandria database"}, "ground_state": {"method": "r²SCAN", "program": "our DFT code", "energy_above_hull_meV_per_atom": 98, "magnetic_order": "none"}, "notes_on_the_results": {"notes": ["Within 1.5 eV of the Fermi level the density of states, per eV and atom and averaged over about 0.1 eV, is highest (1.00) at +1.40 eV. Within 1.5 eV of the Fermi level it is lowest (0.17) at −0.70 eV."]}, "run_times": {"this_property": ["Our DFT code, r²SCAN single point with density of states (8 atoms, 9×9×9 k-mesh, 16×16×16 k-mesh for the density of states): 31 s on 16 vCPUs (AMD EPYC)."]}}